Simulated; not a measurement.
{"series": "On ZnF₂(110), a reagent hands one Cl to one Zn atom, and leaves with one of the surface's halogen atoms", "what_changes": "the reagent", "about": "These values are gathered from the members' own records, and the series may have further members that aren't given here. A pair of members is compared in the methods that have both. The methods disagree on it if two put it in opposite orders, each by more than any stated margin, and it's otherwise too close to tell if one is within that margin. Signs are counted likewise. A percentage is null where the mean size is within the margin. Agreement between methods doesn't show that they're right.", "quantities": [{"quantity": "the barrier from the lowest earlier minimum on the surface to the saddle, in eV", "methods_and_checks": ["A model of a step in thermal atomic layer etching. Materials and reagents are varied systematically, so this pair needn't be a known or workable etch. A star marks what is bound to the surface. Each gas is the one written molecule, though some would condense or form dimers, as those of Al and Ga do strongly. Plane-wave PAW DFT on slabs in the DFT code, with no zero-point terms. A learned potential proposed the structures, r²SCAN+rVV10 converged them, and any other method is a single point on those. This sort missed our check against the temperatures at which chlorosilanes begin to exchange Cl for F on fluoride powders, which tests only an order. Over 14 cases, the path's highest point over the free reagent in r²SCAN+rVV10 put 16 of 22 like pairs (73%) in the measured order, where the mark was 75% and chance gives 50%. No other reagent or sort of surface was tested. Si(CH₃)₄, which doesn't react, lay above SiCl₄ on 5 of the 5 fluorides that have both values, where the mark was 5 of 6. No single step's measured barrier was found. RPBE has no dispersion term, so can put a state that dispersion binds, as it does a large adsorbed molecule, far too high. The methods' agreement is therefore also counted without it. A search with twice the effort and another seed led DFT to a highest saddle or a product over 0.1 eV lower in 8 of 28 repeated cases (by up to 1.19 eV), and to another sort of outcome in 3. On bare oxides alone, it found a lower one in 4 of 7. "], "members": [{"member": "AlCl(CH₃)₂", "note": "F* + AlCl(CH₃)₂ → Cl* + AlF(CH₃)₂. Al goes to a bridging F of the same Zn atom. The Al–F bond is already made at the path's start, and its forming may have a barrier. In r²SCAN+rVV10 this path's own products lie 2.0 eV above the saddle. Its own record lists a doubt.", "r²SCAN+rVV10": 0.37, "HSE06-D3(BJ)": 0.41, "rev-vdW-DF2": 0.34, "RPBE": 0.4, "ωB97M-V": 0.35}, {"member": "AlCl₂(CH₃)", "note": "F* + AlCl₂(CH₃) → Cl* + AlFCl(CH₃). Al goes to a bridging F that isn't bonded to that Zn atom. The path rises with no saddle."}, {"member": "AlCl₃", "note": "F* + AlCl₃ → Cl* + AlFCl₂. Al goes to a bridging F that isn't bonded to that Zn atom. The path rises with no saddle."}, {"member": "BCl₃", "note": "F* + BCl₃ → Cl* + BFCl₂. B goes to a bridging F that isn't bonded to that Zn atom. The path rises with no saddle."}, {"member": "CCl₄", "note": "F* + CCl₄ → Cl* + CFCl₃. C goes to a bridging F that isn't bonded to that Zn atom. On its way CCl₃ is held as a cation, with a Bader charge of +0.8. Its path's highest saddle is another motion's."}, {"member": "GaCl₃", "note": "F* + GaCl₃ → Cl* + GaFCl₂. Ga goes to a bridging F that isn't bonded to that Zn atom. The path rises with no saddle."}, {"member": "GeCl₄", "note": "F* + GeCl₄ → Cl* + GeFCl₃. Ge goes to a bridging F that isn't bonded to that Zn atom. In r²SCAN+rVV10 this path's own products lie 0.3 eV above the saddle. Its own record lists a doubt.", "r²SCAN+rVV10": 0.55, "HSE06-D3(BJ)": 0.54, "rev-vdW-DF2": 0.53, "RPBE": 0.57, "ωB97M-V": 0.56}, {"member": "HCl", "note": "F* + HCl → Cl* + HF. H goes to a bridging F that isn't bonded to that Zn atom. No saddle was found on its path, and the barrier is unknown."}, {"member": "NbCl₅", "note": "F* + NbCl₅ → Cl* + NbFCl₄. Nb goes to a bridging F that isn't bonded to that Zn atom. The Nb–F bond is already made at the path's start, and its forming may have a barrier. In r²SCAN+rVV10 this path's own products lie 1.1 eV above the saddle. In r²SCAN+rVV10 another proposed path, which the kept run didn't follow, has a saddle 0.4 eV lower. Its own record lists a doubt. Its saddle is very loose, or another motion's.", "r²SCAN+rVV10": 0.68, "HSE06-D3(BJ)": 0.65, "rev-vdW-DF2": 0.57, "RPBE": 0.43, "ωB97M-V": 0.6}, {"member": "SOCl₂", "note": "F* + SOCl₂ → Cl* + SOFCl. S goes to a bridging F that isn't bonded to that Zn atom. In r²SCAN+rVV10 this path's own products lie 0.1 eV above the saddle. Its own record lists a doubt. ", "r²SCAN+rVV10": 0.86, "HSE06-D3(BJ)": 0.84, "rev-vdW-DF2": 0.71, "RPBE": 0.45, "ωB97M-V": 0.84}, {"member": "SiCl(CH₃)₃", "note": "F* + SiCl(CH₃)₃ → Cl* + SiF(CH₃)₃. Si goes to a bridging F that isn't bonded to that Zn atom.", "r²SCAN+rVV10": 0.93, "HSE06-D3(BJ)": 0.92, "rev-vdW-DF2": 0.86, "RPBE": 0.87, "ωB97M-V": 0.89}, {"member": "SiCl₂(CH₃)₂", "note": "F* + SiCl₂(CH₃)₂ → Cl* + SiFCl(CH₃)₂. Si goes to a bridging F that isn't bonded to that Zn atom.", "r²SCAN+rVV10": 0.89, "HSE06-D3(BJ)": 0.87, "rev-vdW-DF2": 0.81, "RPBE": 0.86, "ωB97M-V": 0.83}, {"member": "SiCl₃(CH₃)", "note": "F* + SiCl₃(CH₃) → Cl* + SiFCl₂(CH₃). Si goes to a bridging F that isn't bonded to that Zn atom.", "r²SCAN+rVV10": 0.8, "HSE06-D3(BJ)": 0.78, "rev-vdW-DF2": 0.73, "RPBE": 0.78, "ωB97M-V": 0.74}, {"member": "SiCl₄", "note": "F* + SiCl₄ → Cl* + SiFCl₃. Si goes to a bridging F that isn't bonded to that Zn atom.", "r²SCAN+rVV10": 0.66, "HSE06-D3(BJ)": 0.65, "rev-vdW-DF2": 0.61, "RPBE": 0.67, "ωB97M-V": 0.6}, {"member": "SiHCl(CH₃)₂", "note": "F* + SiHCl(CH₃)₂ → Cl* + SiHF(CH₃)₂. Si goes to a bridging F that isn't bonded to that Zn atom.", "r²SCAN+rVV10": 0.9, "HSE06-D3(BJ)": 0.87, "rev-vdW-DF2": 0.87, "RPBE": 0.84, "ωB97M-V": 0.83}, {"member": "SnCl₄", "note": "F* + SnCl₄ → Cl* + SnFCl₃. Sn goes to a bridging F that isn't bonded to that Zn atom. The Sn–F bond is already made at the path's start, and its forming may have a barrier. In r²SCAN+rVV10 this path's own products lie 1.9 eV above the saddle. Its own record lists a doubt.", "r²SCAN+rVV10": 0.2, "HSE06-D3(BJ)": 0.17, "rev-vdW-DF2": 0.15, "RPBE": 0.11, "ωB97M-V": 0.17}, {"member": "TiCl₄", "note": "F* + TiCl₄ → Cl* + TiFCl₃. Ti goes to a bridging F of the same Zn atom. The path's last stretch only trades one F for another, and may not be needed. In r²SCAN+rVV10 this path's own products lie 0.6 eV above the saddle. In r²SCAN+rVV10 another proposed path, which the kept run didn't follow, has a saddle 0.5 eV lower. Its path's highest saddle is another motion's."}], "agreement": {"margin": 0.03, "all methods but RPBE": {"on_each_member's_sign": {"agree": 10, "disagree": 0}, "on_each_pair's_order": {"agree": 39, "disagree": 0, "too_close_to_tell": 6}}, "all methods": {"on_each_member's_sign": {"agree": 10, "disagree": 0}, "on_each_pair's_order": {"agree": 33, "disagree": 4, "too_close_to_tell": 8}}, "HSE06-D3(BJ) against r²SCAN+rVV10": {"on_each_member's_sign": {"agree": 10, "disagree": 0}, "on_each_pair's_order": {"agree": 40, "disagree": 0, "too_close_to_tell": 5}, "mean_difference": -0.014, "mean_absolute_difference_as_percent_of_the_mean_size": 3.2, "mean_absolute_difference_in_changes_between_members_as_percent_of_their_mean_size": 7.1}, "rev-vdW-DF2 against r²SCAN+rVV10": {"on_each_member's_sign": {"agree": 10, "disagree": 0}, "on_each_pair's_order": {"agree": 40, "disagree": 0, "too_close_to_tell": 5}, "mean_difference": -0.066, "mean_absolute_difference_as_percent_of_the_mean_size": 9.6, "mean_absolute_difference_in_changes_between_members_as_percent_of_their_mean_size": 16.2}, "ωB97M-V against r²SCAN+rVV10": {"on_each_member's_sign": {"agree": 10, "disagree": 0}, "on_each_pair's_order": {"agree": 40, "disagree": 0, "too_close_to_tell": 5}, "mean_difference": -0.043, "mean_absolute_difference_as_percent_of_the_mean_size": 6.6, "mean_absolute_difference_in_changes_between_members_as_percent_of_their_mean_size": 11.6}, "RPBE against r²SCAN+rVV10": {"on_each_member's_sign": {"agree": 10, "disagree": 0}, "on_each_pair's_order": {"agree": 34, "disagree": 4, "too_close_to_tell": 7}, "mean_difference": -0.086, "mean_absolute_difference_as_percent_of_the_mean_size": 14.3, "mean_absolute_difference_in_changes_between_members_as_percent_of_their_mean_size": 51.2}}}, {"quantity": "the largest rise on the whole way from the reactants to the products, any desorption included, in eV", "methods_and_checks": ["A model of a step in thermal atomic layer etching. Materials and reagents are varied systematically, so this pair needn't be a known or workable etch. A star marks what is bound to the surface. Each gas is the one written molecule, though some would condense or form dimers, as those of Al and Ga do strongly. Plane-wave PAW DFT on slabs in the DFT code, with no zero-point terms. A learned potential proposed the structures, r²SCAN+rVV10 converged them, and any other method is a single point on those. This sort missed our check against the temperatures at which chlorosilanes begin to exchange Cl for F on fluoride powders, which tests only an order. Over 14 cases, the path's highest point over the free reagent in r²SCAN+rVV10 put 16 of 22 like pairs (73%) in the measured order, where the mark was 75% and chance gives 50%. No other reagent or sort of surface was tested. Si(CH₃)₄, which doesn't react, lay above SiCl₄ on 5 of the 5 fluorides that have both values, where the mark was 5 of 6. No single step's measured barrier was found. RPBE has no dispersion term, so can put a state that dispersion binds, as it does a large adsorbed molecule, far too high. The methods' agreement is therefore also counted without it. A search with twice the effort and another seed led DFT to a highest saddle or a product over 0.1 eV lower in 8 of 28 repeated cases (by up to 1.19 eV), and to another sort of outcome in 3. On bare oxides alone, it found a lower one in 4 of 7. "], "members": [{"member": "AlCl(CH₃)₂", "note": "F* + AlCl(CH₃)₂ → Cl* + AlF(CH₃)₂. Al goes to a bridging F of the same Zn atom. The Al–F bond is already made at the path's start, and its forming may have a barrier. In r²SCAN+rVV10 this path's own products lie 2.0 eV above the saddle. Its path ends far above the lowest product."}, {"member": "AlCl₂(CH₃)", "note": "F* + AlCl₂(CH₃) → Cl* + AlFCl(CH₃). Al goes to a bridging F that isn't bonded to that Zn atom. In r²SCAN+rVV10 it is the leaving molecule's desorption (with any later settling of the surface), after the exchange, from the most strongly bound state that a separate search found, into which no path was calculated. Along the path alone it's 2.28 eV. No saddle was found on its path.", "r²SCAN+rVV10": 2.89, "HSE06-D3(BJ)": 2.69, "rev-vdW-DF2": 2.33, "RPBE": 1.19, "ωB97M-V": 2.76}, {"member": "AlCl₃", "note": "F* + AlCl₃ → Cl* + AlFCl₂. Al goes to a bridging F that isn't bonded to that Zn atom. In r²SCAN+rVV10 it is the leaving molecule's desorption (with any later settling of the surface), after the exchange, from the most strongly bound state that a separate search found, into which no path was calculated. Along the path alone it's 2.41 eV. No saddle was found on its path.", "r²SCAN+rVV10": 2.98, "HSE06-D3(BJ)": 2.83, "rev-vdW-DF2": 2.36, "RPBE": 1.03, "ωB97M-V": 2.82}, {"member": "BCl₃", "note": "F* + BCl₃ → Cl* + BFCl₂. B goes to a bridging F that isn't bonded to that Zn atom. In r²SCAN+rVV10 it is the leaving molecule's desorption (with any later settling of the surface), after the exchange, from the most strongly bound state that was found, into which no path was calculated. Along the path alone it's 0.49 eV. No saddle was found on its path.", "r²SCAN+rVV10": 1.54, "HSE06-D3(BJ)": 1.46, "rev-vdW-DF2": 1.19, "RPBE": 0.2, "ωB97M-V": 1.42}, {"member": "CCl₄", "note": "F* + CCl₄ → Cl* + CFCl₃. C goes to a bridging F that isn't bonded to that Zn atom. On its way CCl₃ is held as a cation, with a Bader charge of +0.8. Its path's highest saddle is another motion's."}, {"member": "GaCl₃", "note": "F* + GaCl₃ → Cl* + GaFCl₂. Ga goes to a bridging F that isn't bonded to that Zn atom. In r²SCAN+rVV10 it is the leaving molecule's desorption (with any later settling of the surface), after the exchange, from the most strongly bound state that a separate search found, into which no path was calculated. Along the path alone it's 2.25 eV. No saddle was found on its path.", "r²SCAN+rVV10": 2.55, "HSE06-D3(BJ)": 2.28, "rev-vdW-DF2": 1.89, "RPBE": 0.7, "ωB97M-V": 2.38}, {"member": "GeCl₄", "note": "F* + GeCl₄ → Cl* + GeFCl₃. Ge goes to a bridging F that isn't bonded to that Zn atom. In r²SCAN+rVV10 this path's own products lie 0.3 eV above the saddle. In r²SCAN+rVV10 it is the leaving molecule's desorption (with any later settling of the surface), after the exchange, from the most strongly bound state that a separate search found, into which no path was calculated. Along the path alone it's 0.85 eV. Its own record lists a doubt.", "r²SCAN+rVV10": 1.0, "HSE06-D3(BJ)": 0.89, "rev-vdW-DF2": 0.72, "RPBE": 0.92, "ωB97M-V": 0.93}, {"member": "HCl", "note": "F* + HCl → Cl* + HF. H goes to a bridging F that isn't bonded to that Zn atom. No saddle was found on its path, and the barrier is unknown."}, {"member": "NbCl₅", "note": "F* + NbCl₅ → Cl* + NbFCl₄. Nb goes to a bridging F that isn't bonded to that Zn atom. The Nb–F bond is already made at the path's start, and its forming may have a barrier. In r²SCAN+rVV10 this path's own products lie 1.1 eV above the saddle. In r²SCAN+rVV10 another proposed path, which the kept run didn't follow, has a saddle 0.4 eV lower. Its path ends far above the lowest product."}, {"member": "SOCl₂", "note": "F* + SOCl₂ → Cl* + SOFCl. S goes to a bridging F that isn't bonded to that Zn atom. In r²SCAN+rVV10 this path's own products lie 0.1 eV above the saddle. In r²SCAN+rVV10 it is the leaving molecule's desorption (with any later settling of the surface), after the exchange, from the most strongly bound state that a separate search found, into which no path was calculated. Along the path alone it's 0.99 eV. Its own record lists a doubt. ", "r²SCAN+rVV10": 1.12, "HSE06-D3(BJ)": 0.91, "rev-vdW-DF2": 0.82, "RPBE": 0.66, "ωB97M-V": 1.05}, {"member": "SiCl(CH₃)₃", "note": "F* + SiCl(CH₃)₃ → Cl* + SiF(CH₃)₃. Si goes to a bridging F that isn't bonded to that Zn atom. In r²SCAN+rVV10 it is the leaving molecule's desorption (with any later settling of the surface), after the exchange, from the most strongly bound state that a separate search found, into which no path was calculated. Along the path alone it's 0.93 eV.", "r²SCAN+rVV10": 1.22, "HSE06-D3(BJ)": 1.11, "rev-vdW-DF2": 0.95, "RPBE": 1.01, "ωB97M-V": 1.17}, {"member": "SiCl₂(CH₃)₂", "note": "F* + SiCl₂(CH₃)₂ → Cl* + SiFCl(CH₃)₂. Si goes to a bridging F that isn't bonded to that Zn atom. In r²SCAN+rVV10 it is the leaving molecule's desorption (with any later settling of the surface), after the exchange, from the most strongly bound state that a separate search found, into which no path was calculated. Along the path alone it's 0.89 eV.", "r²SCAN+rVV10": 1.27, "HSE06-D3(BJ)": 1.19, "rev-vdW-DF2": 0.92, "RPBE": 0.99, "ωB97M-V": 1.16}, {"member": "SiCl₃(CH₃)", "note": "F* + SiCl₃(CH₃) → Cl* + SiFCl₂(CH₃). Si goes to a bridging F that isn't bonded to that Zn atom. In r²SCAN+rVV10 it is the leaving molecule's desorption (with any later settling of the surface), after the exchange, from the most strongly bound state that a separate search found, into which no path was calculated. Along the path alone it's 0.80 eV.", "r²SCAN+rVV10": 1.1, "HSE06-D3(BJ)": 1.04, "rev-vdW-DF2": 0.79, "RPBE": 1.0, "ωB97M-V": 1.0}, {"member": "SiCl₄", "note": "F* + SiCl₄ → Cl* + SiFCl₃. Si goes to a bridging F that isn't bonded to that Zn atom. In r²SCAN+rVV10 it is the leaving molecule's desorption (with any later settling of the surface), after the exchange, from the most strongly bound state that a separate search found, into which no path was calculated. Along the path alone it's 0.66 eV.", "r²SCAN+rVV10": 0.89, "HSE06-D3(BJ)": 0.85, "rev-vdW-DF2": 0.61, "RPBE": 1.04, "ωB97M-V": 0.79}, {"member": "SiHCl(CH₃)₂", "note": "F* + SiHCl(CH₃)₂ → Cl* + SiHF(CH₃)₂. Si goes to a bridging F that isn't bonded to that Zn atom. In r²SCAN+rVV10 it is the leaving molecule's desorption (with any later settling of the surface), after the exchange, from the most strongly bound state that a separate search found, into which no path was calculated. Along the path alone it's 0.90 eV.", "r²SCAN+rVV10": 1.21, "HSE06-D3(BJ)": 1.06, "rev-vdW-DF2": 0.95, "RPBE": 0.84, "ωB97M-V": 1.1}, {"member": "SnCl₄", "note": "F* + SnCl₄ → Cl* + SnFCl₃. Sn goes to a bridging F that isn't bonded to that Zn atom. The Sn–F bond is already made at the path's start, and its forming may have a barrier. In r²SCAN+rVV10 this path's own products lie 1.9 eV above the saddle. Its path ends far above the lowest product."}, {"member": "TiCl₄", "note": "F* + TiCl₄ → Cl* + TiFCl₃. Ti goes to a bridging F of the same Zn atom. The path's last stretch only trades one F for another, and may not be needed. In r²SCAN+rVV10 this path's own products lie 0.6 eV above the saddle. In r²SCAN+rVV10 another proposed path, which the kept run didn't follow, has a saddle 0.5 eV lower. Its own record lists a doubt.", "r²SCAN+rVV10": 1.82, "HSE06-D3(BJ)": 1.58, "rev-vdW-DF2": 1.24, "RPBE": 1.6, "ωB97M-V": 1.73}], "agreement": {"margin": 0.03, "all methods but RPBE": {"on_each_member's_sign": {"agree": 12, "disagree": 0}, "on_each_pair's_order": {"agree": 59, "disagree": 1, "too_close_to_tell": 6}}, "all methods": {"on_each_member's_sign": {"agree": 12, "disagree": 0}, "on_each_pair's_order": {"agree": 31, "disagree": 26, "too_close_to_tell": 9}}, "HSE06-D3(BJ) against r²SCAN+rVV10": {"on_each_member's_sign": {"agree": 12, "disagree": 0}, "on_each_pair's_order": {"agree": 62, "disagree": 0, "too_close_to_tell": 4}, "mean_difference": -0.142, "mean_absolute_difference_as_percent_of_the_mean_size": 8.7, "mean_absolute_difference_in_changes_between_members_as_percent_of_their_mean_size": 10.6}, "rev-vdW-DF2 against r²SCAN+rVV10": {"on_each_member's_sign": {"agree": 12, "disagree": 0}, "on_each_pair's_order": {"agree": 61, "disagree": 0, "too_close_to_tell": 5}, "mean_difference": -0.402, "mean_absolute_difference_as_percent_of_the_mean_size": 24.6, "mean_absolute_difference_in_changes_between_members_as_percent_of_their_mean_size": 20.6}, "ωB97M-V against r²SCAN+rVV10": {"on_each_member's_sign": {"agree": 12, "disagree": 0}, "on_each_pair's_order": {"agree": 63, "disagree": 0, "too_close_to_tell": 3}, "mean_difference": -0.107, "mean_absolute_difference_as_percent_of_the_mean_size": 6.5, "mean_absolute_difference_in_changes_between_members_as_percent_of_their_mean_size": 5.0}, "RPBE against r²SCAN+rVV10": {"on_each_member's_sign": {"agree": 12, "disagree": 0}, "on_each_pair's_order": {"agree": 32, "disagree": 25, "too_close_to_tell": 9}, "mean_difference": -0.701, "mean_absolute_difference_as_percent_of_the_mean_size": 44.5, "mean_absolute_difference_in_changes_between_members_as_percent_of_their_mean_size": 103.7}}}, {"quantity": "the saddle's energy from the gas, in eV", "methods_and_checks": ["A model of a step in thermal atomic layer etching. Materials and reagents are varied systematically, so this pair needn't be a known or workable etch. A star marks what is bound to the surface. Each gas is the one written molecule, though some would condense or form dimers, as those of Al and Ga do strongly. Plane-wave PAW DFT on slabs in the DFT code, with no zero-point terms. A learned potential proposed the structures, r²SCAN+rVV10 converged them, and any other method is a single point on those. This sort missed our check against the temperatures at which chlorosilanes begin to exchange Cl for F on fluoride powders, which tests only an order. Over 14 cases, the path's highest point over the free reagent in r²SCAN+rVV10 put 16 of 22 like pairs (73%) in the measured order, where the mark was 75% and chance gives 50%. No other reagent or sort of surface was tested. Si(CH₃)₄, which doesn't react, lay above SiCl₄ on 5 of the 5 fluorides that have both values, where the mark was 5 of 6. No single step's measured barrier was found. RPBE has no dispersion term, so can put a state that dispersion binds, as it does a large adsorbed molecule, far too high. The methods' agreement is therefore also counted without it. A search with twice the effort and another seed led DFT to a highest saddle or a product over 0.1 eV lower in 8 of 28 repeated cases (by up to 1.19 eV), and to another sort of outcome in 3. On bare oxides alone, it found a lower one in 4 of 7. "], "members": [{"member": "AlCl(CH₃)₂", "note": "F* + AlCl(CH₃)₂ → Cl* + AlF(CH₃)₂. Al goes to a bridging F of the same Zn atom. The Al–F bond is already made at the path's start, and its forming may have a barrier. In r²SCAN+rVV10 this path's own products lie 2.0 eV above the saddle. Its own record lists a doubt.", "r²SCAN+rVV10": -1.85, "HSE06-D3(BJ)": -1.55, "rev-vdW-DF2": -1.39, "RPBE": 0.11, "ωB97M-V": -1.75}, {"member": "AlCl₂(CH₃)", "note": "F* + AlCl₂(CH₃) → Cl* + AlFCl(CH₃). Al goes to a bridging F that isn't bonded to that Zn atom. The path rises with no saddle."}, {"member": "AlCl₃", "note": "F* + AlCl₃ → Cl* + AlFCl₂. Al goes to a bridging F that isn't bonded to that Zn atom. The path rises with no saddle."}, {"member": "BCl₃", "note": "F* + BCl₃ → Cl* + BFCl₂. B goes to a bridging F that isn't bonded to that Zn atom. The path rises with no saddle."}, {"member": "CCl₄", "note": "F* + CCl₄ → Cl* + CFCl₃. C goes to a bridging F that isn't bonded to that Zn atom. On its way CCl₃ is held as a cation, with a Bader charge of +0.8. Its path's highest saddle is another motion's."}, {"member": "GaCl₃", "note": "F* + GaCl₃ → Cl* + GaFCl₂. Ga goes to a bridging F that isn't bonded to that Zn atom. The path rises with no saddle."}, {"member": "GeCl₄", "note": "F* + GeCl₄ → Cl* + GeFCl₃. Ge goes to a bridging F that isn't bonded to that Zn atom. In r²SCAN+rVV10 this path's own products lie 0.3 eV above the saddle. Its own record lists a doubt.", "r²SCAN+rVV10": -0.33, "HSE06-D3(BJ)": -0.25, "rev-vdW-DF2": -0.11, "RPBE": 0.92, "ωB97M-V": -0.24}, {"member": "HCl", "note": "F* + HCl → Cl* + HF. H goes to a bridging F that isn't bonded to that Zn atom. No saddle was found on its path, and the barrier is unknown."}, {"member": "NbCl₅", "note": "F* + NbCl₅ → Cl* + NbFCl₄. Nb goes to a bridging F that isn't bonded to that Zn atom. The Nb–F bond is already made at the path's start, and its forming may have a barrier. In r²SCAN+rVV10 this path's own products lie 1.1 eV above the saddle. In r²SCAN+rVV10 another proposed path, which the kept run didn't follow, has a saddle 0.4 eV lower. Its own record lists a doubt. Its saddle is very loose, or another motion's.", "r²SCAN+rVV10": -1.06, "HSE06-D3(BJ)": -0.96, "rev-vdW-DF2": -0.78, "RPBE": 0.46, "ωB97M-V": -1.09}, {"member": "SOCl₂", "note": "F* + SOCl₂ → Cl* + SOFCl. S goes to a bridging F that isn't bonded to that Zn atom. In r²SCAN+rVV10 this path's own products lie 0.1 eV above the saddle. Its own record lists a doubt. ", "r²SCAN+rVV10": -0.28, "HSE06-D3(BJ)": -0.06, "rev-vdW-DF2": -0.18, "RPBE": 0.66, "ωB97M-V": -0.13}, {"member": "SiCl(CH₃)₃", "note": "F* + SiCl(CH₃)₃ → Cl* + SiF(CH₃)₃. Si goes to a bridging F that isn't bonded to that Zn atom.", "r²SCAN+rVV10": -0.2, "HSE06-D3(BJ)": -0.11, "rev-vdW-DF2": -0.03, "RPBE": 1.01, "ωB97M-V": -0.16}, {"member": "SiCl₂(CH₃)₂", "note": "F* + SiCl₂(CH₃)₂ → Cl* + SiFCl(CH₃)₂. Si goes to a bridging F that isn't bonded to that Zn atom.", "r²SCAN+rVV10": -0.26, "HSE06-D3(BJ)": -0.18, "rev-vdW-DF2": -0.1, "RPBE": 0.99, "ωB97M-V": -0.23}, {"member": "SiCl₃(CH₃)", "note": "F* + SiCl₃(CH₃) → Cl* + SiFCl₂(CH₃). Si goes to a bridging F that isn't bonded to that Zn atom.", "r²SCAN+rVV10": -0.24, "HSE06-D3(BJ)": -0.16, "rev-vdW-DF2": -0.07, "RPBE": 1.0, "ωB97M-V": -0.21}, {"member": "SiCl₄", "note": "F* + SiCl₄ → Cl* + SiFCl₃. Si goes to a bridging F that isn't bonded to that Zn atom.", "r²SCAN+rVV10": -0.17, "HSE06-D3(BJ)": -0.11, "rev-vdW-DF2": 0.0, "RPBE": 1.04, "ωB97M-V": -0.16}, {"member": "SiHCl(CH₃)₂", "note": "F* + SiHCl(CH₃)₂ → Cl* + SiHF(CH₃)₂. Si goes to a bridging F that isn't bonded to that Zn atom.", "r²SCAN+rVV10": -0.26, "HSE06-D3(BJ)": -0.19, "rev-vdW-DF2": -0.09, "RPBE": 0.81, "ωB97M-V": -0.21}, {"member": "SnCl₄", "note": "F* + SnCl₄ → Cl* + SnFCl₃. Sn goes to a bridging F that isn't bonded to that Zn atom. The Sn–F bond is already made at the path's start, and its forming may have a barrier. In r²SCAN+rVV10 this path's own products lie 1.9 eV above the saddle. Its own record lists a doubt.", "r²SCAN+rVV10": -1.28, "HSE06-D3(BJ)": -1.03, "rev-vdW-DF2": -0.82, "RPBE": 0.54, "ωB97M-V": -1.16}, {"member": "TiCl₄", "note": "F* + TiCl₄ → Cl* + TiFCl₃. Ti goes to a bridging F of the same Zn atom. The path's last stretch only trades one F for another, and may not be needed. In r²SCAN+rVV10 this path's own products lie 0.6 eV above the saddle. In r²SCAN+rVV10 another proposed path, which the kept run didn't follow, has a saddle 0.5 eV lower. Its path's highest saddle is another motion's."}], "agreement": {"margin": 0.03, "all methods but RPBE": {"on_each_member's_sign": {"agree": 8, "disagree": 0, "too_close_to_tell": 2}, "on_each_pair's_order": {"agree": 32, "disagree": 6, "too_close_to_tell": 7}}, "all methods": {"on_each_member's_sign": {"agree": 0, "disagree": 10}, "on_each_pair's_order": {"agree": 29, "disagree": 8, "too_close_to_tell": 8}}, "HSE06-D3(BJ) against r²SCAN+rVV10": {"on_each_member's_sign": {"agree": 10, "disagree": 0}, "on_each_pair's_order": {"agree": 36, "disagree": 3, "too_close_to_tell": 6}, "mean_difference": 0.133, "mean_absolute_difference_as_percent_of_the_mean_size": 22.4, "mean_absolute_difference_in_changes_between_members_as_percent_of_their_mean_size": 15.5}, "rev-vdW-DF2 against r²SCAN+rVV10": {"on_each_member's_sign": {"agree": 8, "disagree": 0, "too_close_to_tell": 2}, "on_each_pair's_order": {"agree": 36, "disagree": 1, "too_close_to_tell": 8}, "mean_difference": 0.236, "mean_absolute_difference_as_percent_of_the_mean_size": 39.8, "mean_absolute_difference_in_changes_between_members_as_percent_of_their_mean_size": 22.4}, "ωB97M-V against r²SCAN+rVV10": {"on_each_member's_sign": {"agree": 10, "disagree": 0}, "on_each_pair's_order": {"agree": 33, "disagree": 1, "too_close_to_tell": 11}, "mean_difference": 0.059, "mean_absolute_difference_as_percent_of_the_mean_size": 11.0, "mean_absolute_difference_in_changes_between_members_as_percent_of_their_mean_size": 10.8}, "RPBE against r²SCAN+rVV10": {"on_each_member's_sign": {"agree": 0, "disagree": 10}, "on_each_pair's_order": {"agree": 34, "disagree": 3, "too_close_to_tell": 8}, "mean_difference": 1.35, "mean_absolute_difference_as_percent_of_the_mean_size": 227.2, "mean_absolute_difference_in_changes_between_members_as_percent_of_their_mean_size": 59.6}}}, {"quantity": "the adsorption energy, in eV", "methods_and_checks": ["A model of a step in thermal atomic layer etching. Materials and reagents are varied systematically, so this pair needn't be a known or workable etch. A star marks what is bound to the surface. Each gas is the one written molecule, though some would condense or form dimers, as those of Al and Ga do strongly. Plane-wave PAW DFT on slabs in the DFT code, with no zero-point terms. A learned potential proposed the structures, r²SCAN+rVV10 converged them, and any other method is a single point on those. This sort missed our check against the temperatures at which chlorosilanes begin to exchange Cl for F on fluoride powders, which tests only an order. Over 14 cases, the path's highest point over the free reagent in r²SCAN+rVV10 put 16 of 22 like pairs (73%) in the measured order, where the mark was 75% and chance gives 50%. No other reagent or sort of surface was tested. Si(CH₃)₄, which doesn't react, lay above SiCl₄ on 5 of the 5 fluorides that have both values, where the mark was 5 of 6. No single step's measured barrier was found. RPBE has no dispersion term, so can put a state that dispersion binds, as it does a large adsorbed molecule, far too high. The methods' agreement is therefore also counted without it. A search with twice the effort and another seed led DFT to a highest saddle or a product over 0.1 eV lower in 8 of 28 repeated cases (by up to 1.19 eV), and to another sort of outcome in 3. On bare oxides alone, it found a lower one in 4 of 7. "], "members": [{"member": "AlCl(CH₃)₂", "note": "F* + AlCl(CH₃)₂ → Cl* + AlF(CH₃)₂. The gas is bound as an adduct, by its Al to the surface's F. Its own record lists a doubt.", "r²SCAN+rVV10": -2.22, "HSE06-D3(BJ)": -1.97, "rev-vdW-DF2": -1.73, "RPBE": -0.29, "ωB97M-V": -2.1}, {"member": "AlCl₂(CH₃)", "note": "F* + AlCl₂(CH₃) → Cl* + AlFCl(CH₃). The gas is bound as an adduct, by its Al to the surface's F.", "r²SCAN+rVV10": -2.77, "HSE06-D3(BJ)": -2.59, "rev-vdW-DF2": -2.32, "RPBE": -1.0, "ωB97M-V": -2.69}, {"member": "AlCl₃", "note": "F* + AlCl₃ → Cl* + AlFCl₂. The gas is bound as an adduct, by its Al to the surface's F.", "r²SCAN+rVV10": -2.89, "HSE06-D3(BJ)": -2.73, "rev-vdW-DF2": -2.4, "RPBE": -1.06, "ωB97M-V": -2.82}, {"member": "BCl₃", "note": "F* + BCl₃ → Cl* + BFCl₂. The gas is bound as an adduct, by its B to the surface's F.", "r²SCAN+rVV10": -1.35, "HSE06-D3(BJ)": -1.25, "rev-vdW-DF2": -1.06, "RPBE": 0.0, "ωB97M-V": -1.29}, {"member": "CCl₄", "note": "F* + CCl₄ → Cl* + CFCl₃. Its own record lists a doubt.", "r²SCAN+rVV10": -0.81, "HSE06-D3(BJ)": -0.67, "rev-vdW-DF2": -0.57, "RPBE": 0.4}, {"member": "GaCl₃", "note": "F* + GaCl₃ → Cl* + GaFCl₂. The gas is bound as an adduct, by its Ga to the surface's F.", "r²SCAN+rVV10": -2.16, "HSE06-D3(BJ)": -1.91, "rev-vdW-DF2": -1.63, "RPBE": -0.3, "ωB97M-V": -2.04}, {"member": "GeCl₄", "note": "F* + GeCl₄ → Cl* + GeFCl₃. Its own record lists a doubt.", "r²SCAN+rVV10": -0.88, "HSE06-D3(BJ)": -0.79, "rev-vdW-DF2": -0.64, "RPBE": 0.36, "ωB97M-V": -0.79}, {"member": "NbCl₅", "note": "F* + NbCl₅ → Cl* + NbFCl₄. The gas is bound as an adduct, by its Nb to the surface's F. Its own record lists a doubt.", "r²SCAN+rVV10": -1.73, "HSE06-D3(BJ)": -1.61, "rev-vdW-DF2": -1.35, "RPBE": 0.03, "ωB97M-V": -1.69}, {"member": "SOCl₂", "note": "F* + SOCl₂ → Cl* + SOFCl. Its own record lists a doubt.", "r²SCAN+rVV10": -1.14, "HSE06-D3(BJ)": -0.9, "rev-vdW-DF2": -0.89, "RPBE": 0.21, "ωB97M-V": -0.97}, {"member": "SiCl(CH₃)₃", "note": "F* + SiCl(CH₃)₃ → Cl* + SiF(CH₃)₃.", "r²SCAN+rVV10": -1.13, "HSE06-D3(BJ)": -1.03, "rev-vdW-DF2": -0.89, "RPBE": 0.14, "ωB97M-V": -1.05}, {"member": "SiCl₂(CH₃)₂", "note": "F* + SiCl₂(CH₃)₂ → Cl* + SiFCl(CH₃)₂.", "r²SCAN+rVV10": -1.15, "HSE06-D3(BJ)": -1.05, "rev-vdW-DF2": -0.91, "RPBE": 0.13, "ωB97M-V": -1.06}, {"member": "SiCl₃(CH₃)", "note": "F* + SiCl₃(CH₃) → Cl* + SiFCl₂(CH₃).", "r²SCAN+rVV10": -1.04, "HSE06-D3(BJ)": -0.94, "rev-vdW-DF2": -0.8, "RPBE": 0.22, "ωB97M-V": -0.95}, {"member": "SiCl₄", "note": "F* + SiCl₄ → Cl* + SiFCl₃.", "r²SCAN+rVV10": -0.83, "HSE06-D3(BJ)": -0.76, "rev-vdW-DF2": -0.61, "RPBE": 0.37, "ωB97M-V": -0.76}, {"member": "SiHCl(CH₃)₂", "note": "F* + SiHCl(CH₃)₂ → Cl* + SiHF(CH₃)₂.", "r²SCAN+rVV10": -1.16, "HSE06-D3(BJ)": -1.06, "rev-vdW-DF2": -0.95, "RPBE": -0.03, "ωB97M-V": -1.04}, {"member": "SnCl₄", "note": "F* + SnCl₄ → Cl* + SnFCl₃. The gas is bound as an adduct, by its Sn to the surface's F. Its own record lists a doubt.", "r²SCAN+rVV10": -1.48, "HSE06-D3(BJ)": -1.21, "rev-vdW-DF2": -0.97, "RPBE": 0.43, "ωB97M-V": -1.33}, {"member": "TiCl₄", "note": "F* + TiCl₄ → Cl* + TiFCl₃. The gas is bound as an adduct, by its Ti to the surface's F. Its own record lists a doubt.", "r²SCAN+rVV10": -1.55, "HSE06-D3(BJ)": -1.44, "rev-vdW-DF2": -1.15, "RPBE": 0.17, "ωB97M-V": -1.55}], "agreement": {"margin": 0.03, "all methods but RPBE": {"on_each_member's_sign": {"agree": 16, "disagree": 0}, "on_each_pair's_order": {"agree": 109, "disagree": 2, "too_close_to_tell": 9}}, "all methods": {"on_each_member's_sign": {"agree": 4, "disagree": 9, "too_close_to_tell": 3}, "on_each_pair's_order": {"agree": 94, "disagree": 13, "too_close_to_tell": 13}}, "HSE06-D3(BJ) against r²SCAN+rVV10": {"on_each_member's_sign": {"agree": 16, "disagree": 0}, "on_each_pair's_order": {"agree": 110, "disagree": 2, "too_close_to_tell": 8}, "mean_difference": 0.149, "mean_absolute_difference_as_percent_of_the_mean_size": 9.8, "mean_absolute_difference_in_changes_between_members_as_percent_of_their_mean_size": 10.1}, "rev-vdW-DF2 against r²SCAN+rVV10": {"on_each_member's_sign": {"agree": 16, "disagree": 0}, "on_each_pair's_order": {"agree": 110, "disagree": 1, "too_close_to_tell": 9}, "mean_difference": 0.339, "mean_absolute_difference_as_percent_of_the_mean_size": 22.3, "mean_absolute_difference_in_changes_between_members_as_percent_of_their_mean_size": 18.4}, "ωB97M-V against r²SCAN+rVV10": {"on_each_member's_sign": {"agree": 15, "disagree": 0}, "on_each_pair's_order": {"agree": 97, "disagree": 0, "too_close_to_tell": 8}, "mean_difference": 0.09, "mean_absolute_difference_as_percent_of_the_mean_size": 5.7, "mean_absolute_difference_in_changes_between_members_as_percent_of_their_mean_size": 6.5}, "RPBE against r²SCAN+rVV10": {"on_each_member's_sign": {"agree": 4, "disagree": 9, "too_close_to_tell": 3}, "on_each_pair's_order": {"agree": 94, "disagree": 12, "too_close_to_tell": 14}, "mean_difference": 1.5, "mean_absolute_difference_as_percent_of_the_mean_size": 99.1, "mean_absolute_difference_in_changes_between_members_as_percent_of_their_mean_size": 46.3}}}, {"quantity": "the reaction energy, in eV", "methods_and_checks": ["A model of a step in thermal atomic layer etching. Materials and reagents are varied systematically, so this pair needn't be a known or workable etch. A star marks what is bound to the surface. Each gas is the one written molecule, though some would condense or form dimers, as those of Al and Ga do strongly. Plane-wave PAW DFT on slabs in the DFT code, with no zero-point terms. A learned potential proposed the structures, r²SCAN+rVV10 converged them, and any other method is a single point on those. This sort missed our check against the temperatures at which chlorosilanes begin to exchange Cl for F on fluoride powders, which tests only an order. Over 14 cases, the path's highest point over the free reagent in r²SCAN+rVV10 put 16 of 22 like pairs (73%) in the measured order, where the mark was 75% and chance gives 50%. No other reagent or sort of surface was tested. Si(CH₃)₄, which doesn't react, lay above SiCl₄ on 5 of the 5 fluorides that have both values, where the mark was 5 of 6. No single step's measured barrier was found. RPBE has no dispersion term, so can put a state that dispersion binds, as it does a large adsorbed molecule, far too high. The methods' agreement is therefore also counted without it. A search with twice the effort and another seed led DFT to a highest saddle or a product over 0.1 eV lower in 8 of 28 repeated cases (by up to 1.19 eV), and to another sort of outcome in 3. On bare oxides alone, it found a lower one in 4 of 7. "], "members": [{"member": "AlCl(CH₃)₂", "note": "F* + AlCl(CH₃)₂ → Cl* + AlF(CH₃)₂. The surface after is in the lowest form that was found with the ligand on that atom, and not the path's own. Its own record lists a doubt.", "r²SCAN+rVV10": -0.47, "rev-vdW-DF2": -0.53, "RPBE": -0.29, "HSE06-D3(BJ)": -0.45, "ωB97M-V": -0.5}, {"member": "AlCl₂(CH₃)", "note": "F* + AlCl₂(CH₃) → Cl* + AlFCl(CH₃).", "r²SCAN+rVV10": -0.49, "HSE06-D3(BJ)": -0.46, "rev-vdW-DF2": -0.55, "RPBE": -0.31, "ωB97M-V": -0.53}, {"member": "AlCl₃", "note": "F* + AlCl₃ → Cl* + AlFCl₂.", "r²SCAN+rVV10": -0.49, "HSE06-D3(BJ)": -0.45, "rev-vdW-DF2": -0.53, "RPBE": -0.29, "ωB97M-V": -0.52}, {"member": "BCl₃", "note": "F* + BCl₃ → Cl* + BFCl₂.", "r²SCAN+rVV10": -0.86, "HSE06-D3(BJ)": -0.84, "rev-vdW-DF2": -0.84, "RPBE": -0.62, "ωB97M-V": -0.91}, {"member": "CCl₄", "note": "F* + CCl₄ → Cl* + CFCl₃. Its own record lists a doubt.", "r²SCAN+rVV10": -0.52, "HSE06-D3(BJ)": -0.48, "rev-vdW-DF2": -0.45, "RPBE": -0.3}, {"member": "GaCl₃", "note": "F* + GaCl₃ → Cl* + GaFCl₂.", "r²SCAN+rVV10": 0.1, "HSE06-D3(BJ)": 0.13, "rev-vdW-DF2": 0.05, "RPBE": 0.25, "ωB97M-V": 0.07}, {"member": "GeCl₄", "note": "F* + GeCl₄ → Cl* + GeFCl₃. The surface after is in the lowest form that was found with the ligand on that atom, and not the path's own. Its own record lists a doubt.", "r²SCAN+rVV10": -0.18, "rev-vdW-DF2": -0.17, "RPBE": 0.01, "HSE06-D3(BJ)": -0.13, "ωB97M-V": -0.19}, {"member": "HCl", "note": "F* + HCl → Cl* + HF. The surface after is in the lowest form that was found with the ligand on that atom, and not the path's own.", "r²SCAN+rVV10": -0.25, "rev-vdW-DF2": -0.29, "RPBE": -0.08, "HSE06-D3(BJ)": -0.3, "ωB97M-V": -0.29}, {"member": "NbCl₅", "note": "F* + NbCl₅ → Cl* + NbFCl₄. The surface after is in the lowest form that was found with the ligand on that atom, and not the path's own. Its own record lists a doubt.", "r²SCAN+rVV10": -0.5, "rev-vdW-DF2": -0.51, "RPBE": -0.35, "HSE06-D3(BJ)": -0.44, "ωB97M-V": -0.57}, {"member": "SOCl₂", "note": "F* + SOCl₂ → Cl* + SOFCl. The surface after is in the lowest form that was found with the ligand on that atom, and not the path's own. Its own record lists a doubt.", "r²SCAN+rVV10": -0.31, "rev-vdW-DF2": -0.27, "RPBE": -0.07, "HSE06-D3(BJ)": -0.32, "ωB97M-V": -0.45}, {"member": "SiCl(CH₃)₃", "note": "F* + SiCl(CH₃)₃ → Cl* + SiF(CH₃)₃. The surface after is in the lowest form that was found with the ligand on that atom, and not the path's own.", "r²SCAN+rVV10": -0.65, "rev-vdW-DF2": -0.65, "RPBE": -0.43, "HSE06-D3(BJ)": -0.6, "ωB97M-V": -0.67}, {"member": "SiCl₂(CH₃)₂", "note": "F* + SiCl₂(CH₃)₂ → Cl* + SiFCl(CH₃)₂.", "r²SCAN+rVV10": -0.73, "HSE06-D3(BJ)": -0.67, "rev-vdW-DF2": -0.71, "RPBE": -0.49, "ωB97M-V": -0.75}, {"member": "SiCl₃(CH₃)", "note": "F* + SiCl₃(CH₃) → Cl* + SiFCl₂(CH₃).", "r²SCAN+rVV10": -0.78, "HSE06-D3(BJ)": -0.72, "rev-vdW-DF2": -0.76, "RPBE": -0.53, "ωB97M-V": -0.79}, {"member": "SiCl₄", "note": "F* + SiCl₄ → Cl* + SiFCl₃.", "r²SCAN+rVV10": -0.8, "HSE06-D3(BJ)": -0.73, "rev-vdW-DF2": -0.77, "RPBE": -0.54, "ωB97M-V": -0.81}, {"member": "SiHCl(CH₃)₂", "note": "F* + SiHCl(CH₃)₂ → Cl* + SiHF(CH₃)₂. The surface after is in the lowest form that was found with the ligand on that atom, and not the path's own.", "r²SCAN+rVV10": -0.65, "rev-vdW-DF2": -0.65, "RPBE": -0.42, "HSE06-D3(BJ)": -0.6, "ωB97M-V": -0.67}, {"member": "SnCl₄", "note": "F* + SnCl₄ → Cl* + SnFCl₃. The surface after is in the lowest form that was found with the ligand on that atom, and not the path's own. Its own record lists a doubt.", "r²SCAN+rVV10": 0.07, "rev-vdW-DF2": 0.04, "RPBE": 0.22, "HSE06-D3(BJ)": 0.13, "ωB97M-V": 0.07}, {"member": "TiCl₄", "note": "F* + TiCl₄ → Cl* + TiFCl₃. The surface after is in the lowest form that was found with the ligand on that atom, and not the path's own. Its own record lists a doubt.", "r²SCAN+rVV10": -0.47, "rev-vdW-DF2": -0.49, "RPBE": -0.33, "HSE06-D3(BJ)": -0.44, "ωB97M-V": -0.53}], "agreement": {"margin": 0.03, "all methods but RPBE": {"on_each_member's_sign": {"agree": 17, "disagree": 0}, "on_each_pair's_order": {"agree": 117, "disagree": 4, "too_close_to_tell": 15}}, "all methods": {"on_each_member's_sign": {"agree": 16, "disagree": 0, "too_close_to_tell": 1}, "on_each_pair's_order": {"agree": 117, "disagree": 6, "too_close_to_tell": 13}}, "rev-vdW-DF2 against r²SCAN+rVV10": {"on_each_member's_sign": {"agree": 17, "disagree": 0}, "on_each_pair's_order": {"agree": 117, "disagree": 2, "too_close_to_tell": 17}, "mean_difference": -0.00588, "mean_absolute_difference_as_percent_of_the_mean_size": 6.3, "mean_absolute_difference_in_changes_between_members_as_percent_of_their_mean_size": 13.7}, "HSE06-D3(BJ) against r²SCAN+rVV10": {"on_each_member's_sign": {"agree": 17, "disagree": 0}, "on_each_pair's_order": {"agree": 118, "disagree": 0, "too_close_to_tell": 18}, "mean_difference": 0.0359, "mean_absolute_difference_as_percent_of_the_mean_size": 8.8, "mean_absolute_difference_in_changes_between_members_as_percent_of_their_mean_size": 9.7}, "ωB97M-V against r²SCAN+rVV10": {"on_each_member's_sign": {"agree": 16, "disagree": 0}, "on_each_pair's_order": {"agree": 107, "disagree": 0, "too_close_to_tell": 13}, "mean_difference": -0.0363, "mean_absolute_difference_as_percent_of_the_mean_size": 7.4, "mean_absolute_difference_in_changes_between_members_as_percent_of_their_mean_size": 10.2}, "RPBE against r²SCAN+rVV10": {"on_each_member's_sign": {"agree": 16, "disagree": 0, "too_close_to_tell": 1}, "on_each_pair's_order": {"agree": 117, "disagree": 0, "too_close_to_tell": 19}, "mean_difference": 0.201, "mean_absolute_difference_as_percent_of_the_mean_size": 41.0, "mean_absolute_difference_in_changes_between_members_as_percent_of_their_mean_size": 14.6}}}]}